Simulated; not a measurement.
{"material": "amorphous SiO₂/largely crystalline HfO₂ with an oxide layer of 75% Ta and 25% Li", "family": "dipole layers between amorphous silica and largely crystalline hafnia", "design": {"dopant": "Li", "codopant": "Ta", "share": 75}, "added_cations_1e14_per_cm2": {"Li": 1.81, "Ta": 5.44}, "method": "Learned potentials made this structure. NEP89 quenched the two films, and PET-MAD relaxed them, and then, with every mass set to 25 u, melted the middle of the stack at 5000 K, held it at 3200 K for 4.5 ps, cooled it to 1400 K in 9 ps and then to 100 K, and relaxed it. r²SCAN at 500 eV (PAW, Γ point, dipole correction) then relaxed it for up to 12 steps, towards 0.12 eV/Å. Atoms tagged 0 stayed where the potentials put them, and those tagged 2 moved as one body. The undoped stacks' and crystalline oxides' values were calculated beforehand in the DFT code, with the same PAW files. A threshold shift is the vacuum step of a blank, which is the same stack with a layer of HfO₂, less this stack's.", "check_against_measurements": "This method missed its check: for six elements, differences between mean shifts were 0.32 V off, where 0.25 was allowed and predicting no change gives 0.44. That supports a large change's direction, and not its size. The other quantities are unchecked. No measured shift was compared for Li.", "limits": "There is no silicon channel, gate metal or fixed charge, and the layer was put at the interface by hand. The potentials have no explicit long-range electrostatics. PET-MAD's energies favour large dipoles more than r²SCAN's do, so it probably exaggerates differences between layers. The slab's free faces can set its gap. The melt's height is fixed by an assumed volume for each oxide, which the added thickness mostly repeats.", "note": "This is one small glass. Its step scatters from glass to glass by 0.6 to 1.2 V, depending on the layer, so only the mean of many is a prediction. A state's shares are as the DFT code divides it among the atoms, and another division would give other shares.", "zero_of_the_shifts": "The blank only adds HfO₂ to HfO₂, which should shift nothing, yet its vacuum step lies 0.26 ± 0.05 V from that of the stack with no layer, for an unknown cause. So the zero of these shifts is unsure by about that much, and those from the blank were mostly more negative than the measured ones.", "threshold_shift_of_all_cells_V": {"mean": -0.517, "standard_error": 0.08, "cells": 126, "mean_from_the_stack_with_no_layer": -0.257}, "r2SCAN": {"vacuum_step_hafnia_less_silica_eV": -1.807, "slab_gap_eV": 3.612, "highest_filled_state_shares": {"O": 0.93, "Si": 0.04, "Hf": 0.0, "Li": 0.03, "Ta": 0.0}, "lowest_empty_state_shares": {"O": 0.34, "Si": 0.01, "Hf": 0.09, "Li": 0.0, "Ta": 0.56}, "threshold_shift_V": 0.791, "largest_force_left_eV_per_angstrom": 0.108, "dopants": {"Li": {"effective_coordination_number": 2.31, "oxygen_bond_angstrom": 1.913, "share_of_its_oxygens_on_Si": 0.5, "share_of_its_oxygens_on_Hf": 0.0}, "Ta": {"effective_coordination_number": 4.96, "oxygen_bond_angstrom": 1.935, "share_of_its_oxygens_on_Si": 0.3, "share_of_its_oxygens_on_Hf": 0.48}}, "Si_O_Si_bridges": 43, "oxygens_on_one_Si": 10, "O_O_bonds": 0}, "structure_from_the_learned_potentials": {"cell_angstrom": [10.5, 10.5, 29.0], "elements": "O Si O O O Si Si Si Si O O Si O O O O Si O O O O O O Si O Si O O O O O Si O O O O Si O O Si O O Si O Si Si O O O Si Si Si Si O Si Si O Si O O O Si Si O O O O O O O O O O Hf O O O Hf Hf Hf O O O Hf O O O O Hf Hf Hf Hf O Hf Hf O O O O O Hf Hf O O O Hf Hf Hf O O O O O O O Hf O O O O O O O Hf O O Hf Hf Hf O O Hf O O O O Hf O O O O O O Hf O Li O O O O O O O O Ta O O O Ta Ta Ta Li Ta O Ta O O O", "tags": "100111011111110000011000110101110111101010111000010100011101000001110001222211122121211111112122112221212221222211121112211212122111221122112212111111111111111111111111", "positions_angstrom": [[4.937, 9.999, 12.111], [4.524, 10.298, 5.759], [1.972, 4.996, 6.305], [3.159, 10.358, 9.777], [0.234, 3.889, 10.667], [1.317, 2.733, 11.126], [3.104, 3.962, 6.875], [0.11, 7.55, 15.51], [5.83, 9.067, 11.112], [0.981, 8.962, 9.837], [9.161, 7.607, 16.232], [0.631, 9.821, 13.249], [1.076, 1.173, 10.656], [7.914, 3.708, 13.084], [4.598, 0.019, 7.397], [3.506, 0.895, 5.096], [0.924, 6.164, 6.77], [7.426, 4.479, 6.152], [9.435, 8.549, 8.469], [0.568, 5.688, 12.638], [7.369, 9.423, 11.436], [1.912, 10.171, 6.7], [0.801, 6.593, 8.339], [9.848, 1.529, 6.103], [0.411, 8.466, 14.178], [7.044, 4.866, 13.837], [3.828, 8.836, 5.535], [8.386, 1.383, 12.01], [4.62, 3.964, 6.208], [1.344, 2.821, 12.75], [4.563, 5.168, 10.591], [0.081, 7.715, 9.283], [3.237, 8.404, 8.053], [7.307, 3.192, 10.49], [5.998, 5.407, 12.749], [2.466, 4.085, 15.328], [1.766, 10.167, 10.597], [7.57, 10.186, 7.352], [8.716, 1.25, 20.048], [2.565, 8.672, 6.579], [9.834, 9.848, 12.249], [9.697, 3.078, 6.51], [7.355, 2.609, 12.004], [5.483, 7.538, 11.434], [5.777, 5.972, 11.256], [2.15, 1.126, 5.978], [9.974, 0.565, 7.416], [9.91, 5.659, 6.386], [6.497, 2.114, 6.739], [3.176, 4.669, 9.955], [7.138, 0.727, 6.168], [8.632, 10.442, 11.345], [8.919, 4.444, 6.858], [8.658, 4.427, 8.476], [4.135, 9.626, 8.682], [7.32, 4.399, 9.411], [5.464, 9.28, 9.539], [0.549, 5.491, 11.084], [6.092, 4.233, 8.354], [1.875, 9.651, 12.163], [2.488, 2.455, 6.874], [8.942, 10.105, 8.234], [6.124, 3.7, 6.811], [1.508, 7.546, 6.096], [8.492, 1.073, 5.324], [7.07, 5.751, 10.284], [8.848, 0.182, 9.75], [10.095, 6.697, 10.453], [3.309, 4.565, 8.34], [6.03, 0.002, 5.223], [0.724, 1.404, 5.246], [2.068, 5.732, 10.469], [3.567, 2.683, 22.087], [5.317, 3.8, 22.368], [0.07, 5.21, 21.886], [5.31, 5.17, 23.837], [1.881, 3.916, 20.201], [7.195, 10.469, 19.823], [6.982, 5.263, 19.676], [7.07, 1.216, 23.477], [7.067, 10.46, 21.896], [5.205, 9.665, 20.241], [1.816, 10.42, 23.849], [3.752, 0.282, 16.59], [7.064, 7.934, 22.078], [6.95, 8.69, 18.817], [1.851, 9.17, 20.273], [8.912, 9.217, 20.208], [1.624, 7.949, 18.588], [3.375, 10.456, 19.873], [0.21, 5.182, 19.715], [1.945, 2.588, 18.451], [3.555, 5.21, 21.886], [5.295, 2.895, 18.052], [8.82, 3.798, 22.371], [8.814, 5.173, 23.838], [0.657, 4.179, 17.957], [6.525, 4.449, 17.827], [8.822, 10.421, 23.848], [5.317, 10.421, 23.851], [5.314, 9.051, 22.378], [3.587, 5.341, 19.634], [3.564, 10.459, 21.894], [0.981, 0.578, 14.194], [0.069, 2.683, 22.088], [3.56, 6.462, 23.471], [1.817, 3.801, 22.374], [10.384, 0.313, 19.749], [0.069, 10.461, 21.89], [0.063, 7.935, 22.081], [5.321, 2.363, 23.897], [1.809, 7.614, 23.901], [8.83, 4.432, 20.144], [5.339, 3.924, 20.123], [6.539, 1.344, 18.479], [3.568, 1.214, 23.477], [3.599, 1.92, 13.871], [7.842, 6.458, 18.325], [6.352, 4.503, 15.274], [1.82, 2.363, 23.905], [5.315, 7.611, 23.899], [1.947, 6.448, 19.974], [8.11, 2.166, 16.424], [7.062, 6.464, 23.467], [0.022, 1.758, 18.094], [7.06, 5.209, 21.882], [5.217, 8.041, 18.062], [8.815, 9.051, 22.374], [0.069, 1.212, 23.478], [8.951, 4.71, 16.792], [3.33, 9.27, 18.109], [8.871, 8.284, 18.191], [7.071, 2.684, 22.084], [8.81, 7.613, 23.898], [3.53, 3.962, 18.111], [1.721, 1.246, 19.959], [1.813, 9.051, 22.375], [3.562, 7.934, 22.087], [0.563, 5.997, 15.232], [5.542, 9.809, 17.0], [1.814, 5.171, 23.848], [8.818, 2.364, 23.904], [8.279, 10.055, 17.194], [0.063, 6.465, 23.471], [5.926, 2.078, 12.533], [1.828, 6.888, 13.245], [3.815, 1.428, 18.574], [10.336, 6.91, 18.804], [5.255, 6.557, 19.588], [3.225, 6.694, 14.664], [0.167, 9.412, 18.293], [0.052, 2.989, 15.213], [3.254, 6.566, 17.753], [3.983, 10.1, 14.79], [1.87, 2.357, 14.511], [8.088, 5.952, 14.477], [2.761, 3.196, 10.522], [5.993, 7.057, 16.558], [6.959, 0.621, 16.492], [2.407, 5.88, 15.964], [9.729, 3.029, 16.836], [10.068, 4.931, 13.968], [7.404, 5.772, 16.368], [5.16, 1.801, 16.339], [5.038, 0.675, 13.573], [1.379, 7.794, 16.536], [6.629, 0.35, 14.61], [2.237, 1.655, 16.472]]}, "structure_after_r2SCAN": {"cell_angstrom": [10.5, 10.5, 29.0], "elements": "O Si O O O Si Si Si Si O O Si O O O O Si O O O O O O Si O Si O O O O O Si O O O O Si O O Si O O Si O Si Si O O O Si Si Si Si O Si Si O Si O O O Si Si O O O O O O O O O O Hf O O O Hf Hf Hf O O O Hf O O O O Hf Hf Hf Hf O Hf Hf O O O O O Hf Hf O O O Hf Hf Hf O O O O O O O Hf O O O O O O O Hf O O Hf Hf Hf O O Hf O O O O Hf O O O O O O Hf O Li O O O O O O O O Ta O O O Ta Ta Ta Li Ta O Ta O O O", "tags": "100111011111110000011000110101110111101010111000010100011101000001110001222211122121211111112122112221212221222211121112211212122111221122112212111111111111111111111111", "positions_angstrom": [[4.969, 10.008, 12.016], [4.524, 10.298, 5.759], [1.972, 4.996, 6.305], [3.174, 10.376, 9.758], [0.225, 3.857, 10.55], [1.291, 2.694, 11.019], [3.104, 3.962, 6.875], [0.15, 7.46, 15.38], [5.85, 9.024, 11.063], [1.0, 8.941, 9.793], [9.206, 7.593, 16.099], [0.651, 9.745, 13.168], [1.044, 1.145, 10.541], [7.954, 3.686, 13.02], [4.598, 0.019, 7.397], [3.506, 0.895, 5.096], [0.924, 6.164, 6.77], [7.426, 4.479, 6.152], [9.435, 8.549, 8.469], [0.53, 5.581, 12.578], [7.392, 9.35, 11.386], [1.912, 10.171, 6.7], [0.801, 6.593, 8.339], [9.848, 1.529, 6.103], [0.47, 8.362, 14.051], [7.036, 4.811, 13.759], [3.828, 8.836, 5.535], [8.373, 1.321, 12.011], [4.62, 3.964, 6.208], [1.292, 2.731, 12.643], [4.553, 5.139, 10.578], [0.074, 7.708, 9.274], [3.237, 8.404, 8.053], [7.336, 3.153, 10.455], [5.975, 5.358, 12.705], [2.442, 3.969, 15.206], [1.766, 10.162, 10.533], [7.57, 10.186, 7.352], [8.716, 1.158, 19.888], [2.565, 8.672, 6.579], [9.844, 9.788, 12.192], [9.697, 3.078, 6.51], [7.376, 2.572, 11.966], [5.466, 7.512, 11.418], [5.765, 5.95, 11.226], [2.15, 1.126, 5.978], [9.974, 0.565, 7.416], [9.91, 5.659, 6.386], [6.497, 2.114, 6.739], [3.17, 4.643, 9.946], [7.138, 0.727, 6.168], [8.632, 10.396, 11.32], [8.919, 4.444, 6.858], [8.658, 4.427, 8.476], [4.135, 9.626, 8.682], [7.323, 4.382, 9.401], [5.472, 9.234, 9.5], [0.523, 5.444, 11.021], [6.092, 4.233, 8.354], [1.895, 9.647, 12.091], [2.488, 2.455, 6.874], [8.942, 10.105, 8.234], [6.124, 3.7, 6.811], [1.508, 7.546, 6.096], [8.492, 1.073, 5.324], [7.071, 5.728, 10.279], [8.84, 0.188, 9.74], [10.086, 6.681, 10.434], [3.309, 4.565, 8.34], [6.03, 0.002, 5.223], [0.724, 1.404, 5.246], [2.061, 5.704, 10.465], [3.586, 2.569, 21.899], [5.336, 3.686, 22.18], [0.089, 5.096, 21.699], [5.329, 5.057, 23.649], [1.898, 3.807, 20.022], [7.209, 10.373, 19.617], [6.996, 5.153, 19.519], [7.089, 1.103, 23.29], [7.087, 10.346, 21.708], [5.21, 9.539, 20.029], [1.835, 10.307, 23.662], [3.753, 0.179, 16.431], [7.084, 7.82, 21.891], [6.977, 8.544, 18.687], [1.89, 9.068, 20.107], [8.937, 9.129, 20.038], [1.642, 7.851, 18.448], [3.387, 10.38, 19.692], [0.225, 5.074, 19.533], [1.959, 2.494, 18.274], [3.574, 5.097, 21.699], [5.287, 2.817, 17.841], [8.84, 3.685, 22.183], [8.833, 5.059, 23.65], [0.708, 4.115, 17.763], [6.536, 4.37, 17.681], [8.842, 10.307, 23.66], [5.337, 10.308, 23.663], [5.334, 8.938, 22.19], [3.609, 5.241, 19.466], [3.583, 10.345, 21.706], [0.966, 0.482, 14.145], [0.089, 2.57, 21.901], [3.58, 6.348, 23.284], [1.837, 3.687, 22.187], [10.388, 0.235, 19.573], [0.088, 10.347, 21.702], [0.082, 7.821, 21.894], [5.34, 2.25, 23.71], [1.829, 7.5, 23.714], [8.854, 4.313, 19.971], [5.335, 3.814, 19.945], [6.514, 1.293, 18.339], [3.588, 1.1, 23.29], [3.567, 1.824, 13.756], [7.886, 6.346, 18.21], [6.345, 4.404, 15.18], [1.839, 2.249, 23.717], [5.334, 7.497, 23.712], [1.962, 6.335, 19.819], [8.092, 2.109, 16.291], [7.081, 6.35, 23.279], [0.018, 1.712, 17.96], [7.079, 5.096, 21.695], [5.22, 7.979, 17.968], [8.834, 8.938, 22.186], [0.088, 1.098, 23.29], [8.972, 4.658, 16.675], [3.318, 9.201, 17.94], [8.897, 8.182, 18.056], [7.09, 2.571, 21.896], [8.83, 7.5, 23.711], [3.532, 3.895, 17.904], [1.734, 1.14, 19.775], [1.832, 8.938, 22.187], [3.582, 7.82, 21.9], [0.563, 5.894, 15.134], [5.556, 9.75, 16.901], [1.833, 5.058, 23.661], [8.838, 2.25, 23.717], [8.276, 10.041, 17.223], [0.082, 6.352, 23.284], [5.937, 2.089, 12.51], [1.901, 6.692, 13.121], [3.836, 1.371, 18.422], [10.355, 6.819, 18.672], [5.28, 6.449, 19.453], [3.24, 6.532, 14.552], [0.196, 9.318, 18.136], [0.017, 2.918, 15.069], [3.295, 6.497, 17.634], [4.021, 9.984, 14.658], [1.839, 2.266, 14.387], [8.057, 5.909, 14.41], [2.756, 3.159, 10.477], [6.02, 7.001, 16.47], [6.976, 0.54, 16.37], [2.406, 5.755, 15.865], [9.717, 2.971, 16.697], [10.035, 4.815, 13.882], [7.388, 5.688, 16.273], [5.167, 1.706, 16.143], [5.065, 0.641, 13.496], [1.422, 7.685, 16.404], [6.676, 0.238, 14.501], [2.239, 1.547, 16.343]]}, "run_times": ["melt and quench of 2 cells with the learned potential PET-MAD, 64 runs (168 atoms): 2,199 to 11,601 s each on 4 vCPUs (AMD EPYC, Intel Xeon).", "r²SCAN relaxation, 127 runs (168 atoms): 124 to 690 s each on 16 vCPUs (AMD EPYC, Intel Xeon).", "HSE06 single point, 4 runs (168 atoms): 436 to 1,161 s each on 16 vCPUs (AMD EPYC, Intel Xeon)."]}